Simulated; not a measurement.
{"formula": "Ta2GaC", "space_group": "P6_3/mmc", "property": "a calculation that gave no result", "of": {"calculation": "a core-hole calculation", "settings": {"element": "Ta"}}, "method": {"name": "a core-hole calculation, for the crystal as relaxed in r²SCAN", "program": "VASP 6.6.1"}, "structure": {"cell": {"a": 3.105, "c": 13.572}, "sites": [["Ta", "4f", "1/3", "2/3", 0.5909], ["Ga", "2c", "1/3", "2/3", 0.25], ["C", "2a", 0, 0, 0]], "relaxed_in": "r²SCAN", "starting_structure": "a calculated one from the Materials Project"}, "ground_state": {"method": "r²SCAN", "program": "our DFT code", "energy_above_hull_meV_per_atom": 0, "magnetic_order": "none"}, "notes_on_the_results": {"notes": ["The electrons did not reach self-consistency."]}, "run_times": {"this_calculation": ["VASP, r²SCAN ground state with its core levels (8 atoms, 1,024 k-points): 85 s on 16 vCPUs (AMD EPYC).", "VASP, r²SCAN ΔSCF core-level binding energy from a ground state and a core-hole run, with its SCF unconverged (72 atoms, 48 k-points): 3.1 h on 16 vCPUs (Intel Xeon).", "Together these used 49 vCPU-hours."]}}